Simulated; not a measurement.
{"formula": "Al4Sb3As", "space_group": "P-43m", "property": "a dopant's or impurity's charge states, levels and formation energy", "of": {"defect": "interstitial K"}, "series": ["Guests between the atoms in Al4Sb3As (P-43m)", "K between the atoms in different crystals"], "results": {"r²SCAN+rVV10": {"method": {"name": "r²SCAN+rVV10 supercell at one k-point, searched from several starting structures in PBEsol, corrected for its size, and set against HSE06's band edges, with the energies of the states that are stable or nearly so from a larger supercell of 96 atoms at four k-points", "program": "VASP 6.6.1 for the supercells and the alignment of the band edges, and our DFT code for the host's permittivities, gap in HSE06 and competing phases, with our own scripts for the search, the relaxations and the size correction", "known_error": "As it's run here, against 10 measured levels of interstitials (all in Si or Ge), this method was 0.08 eV off on average, or 7% of the gap (18% at worst), where guessing mid-gap is 27% off. Any that it didn't find in the gap (2) count as at its edge. That passed our mark. The tests of the method as it's run here weren't blind: the calculation, and our rules for which values count, were refined after results on those cases had been seen, though nothing was fitted to them. Formation energies were checked only for 8 interstitial 3d metals in Si, and were 0.43 eV (16%) from measured ones on average, and mostly too low.", "formation_energies": "They are VASP's, all lowered by 0.02 eV, which is our DFT code's difference from it on single points at a charge of +1, each with its own elements. That is because VASP's PAW files here are lighter."}, "values": {"host_band_gap_in_HSE06_eV": 1.42, "stable_charges": [1, 0], "transition_levels": [{"charges": "+1/0", "rests_on": "a hydrogen-like model with r²SCAN's band mass", "above_valence_band_eV": 1.4, "below_conduction_band_eV": 0.02, "kind": "shallow donor"}], "formation_energy_with_fermi_level_at_valence_band_top_eV": {"+1": 1.38, "0": 2.79}, "formation_energy_with_fermi_level_in_mid_gap_eV": 2.1, "growth_for_these_energies": {"favours_the_defect": "most", "chemical_potentials_from_elements_at_0_K_eV": {"K": -0.99}, "in_equilibrium_with": ["the phases into which the crystal would decompose, in its place", "elemental Al", "solid AlSb from the Materials Project", "solid K₂Al₂Sb₃ from the Materials Project"]}}, "bader_charges": {"method": "Bader's partition of r²SCAN+rVV10's density in our DFT code, on VASP's structures and spins, in units of e. They are usually much smaller than formal charges.", "by_the_cell's_charge": {"+1": {"guest": 0.6, "nearest_neighbours": [{"element": "Al", "count": 4, "mean_charge": 1.78, "in_the_perfect_crystal": 1.91}, {"element": "Sb", "count": 6, "mean_charge": -1.79, "in_the_perfect_crystal": -1.87}]}}}, "second_code": {"method": "Our DFT code repeated the stable states in r²SCAN+rVV10 as single points on VASP's structures and spins, with its own PAW files and its own energies of the elements. It then searched each for a lower electronic state, with the spin free and the atoms held. The structures, the band edges, any change in a larger supercell and any hydrogen-like estimate are taken from the first calculation, so those aren't checked.", "formation_energy_from_the_elements_in_mid_gap": {"VASP_eV": 1.12, "dft_eV": 1.1, "difference_as_percent": -1.5}, "search_by_charge": {"+1": "It found no state more than 0.05 eV lower."}}}, "HSE06": {"method": {"name": "HSE06 supercell at one k-point, with the atoms relaxed from where r²SCAN+rVV10 left them after a search in PBEsol, and corrected for its size, with r²SCAN+rVV10's changes of energy in a larger supercell of 96 atoms at four k-points", "program": "Our DFT code, after the semilocal runs in VASP 6.6.1, with our own scripts for the search, the relaxations and the size correction", "known_error": "As it's run here, against 9 measured levels of interstitials (all in Si or Ge), this method was 0.13 eV off on average, or 12% of the gap (28% at worst), where guessing mid-gap is 26% off. Any that it didn't find in the gap (2) count as at its edge. That missed our pass mark, since it lacked over a fifth of the levels. It gave no value for 1 more. The tests of the method as it's run here weren't blind: the calculation, and our rules for which values count, were refined after results on those cases had been seen, though nothing was fitted to them."}, "values": {"host_band_gap_eV": 1.42, "stable_charges": [1, 0], "transition_levels": [{"charges": "+1/0", "rests_on": "a hydrogen-like model with r²SCAN's band mass", "above_valence_band_eV": 1.4, "below_conduction_band_eV": 0.02, "kind": "shallow donor"}]}}, "DD-RSH-CAM": {"method": {"name": "DD-RSH-CAM supercell at one k-point, with the atoms relaxed from where r²SCAN+rVV10 left them after a search in PBEsol, and corrected for its size, with r²SCAN+rVV10's changes of energy in a larger supercell of 96 atoms at four k-points", "program": "Our DFT code, after the semilocal runs in VASP 6.6.1, with our own scripts for the search, the relaxations and the size correction", "known_error": "As it's run here, against 9 measured levels of interstitials (all in Si or Ge), this method was 0.23 eV off on average, or 20% of the gap (54% at worst), and mostly too high, where guessing mid-gap is 26% off. Any that it didn't find in the gap (2) count as at its edge. That missed our pass mark, since it lacked over a fifth of the levels. It gave no value for 1 more. The tests of the method as it's run here weren't blind: the calculation, and our rules for which values count, were refined after results on those cases had been seen, though nothing was fitted to them."}, "values": {"host_band_gap_eV": 1.47, "stable_charges": [1, 0], "transition_levels": [{"charges": "+1/0", "rests_on": "a hydrogen-like model with r²SCAN's band mass", "above_valence_band_eV": 1.45, "below_conduction_band_eV": 0.02, "kind": "shallow donor"}]}}}, "agreement": "The functionals r²SCAN+rVV10, HSE06 and DD-RSH-CAM agree that this defect can turn positive (a donor level), and that it is stable at a charge of +1 and 0. A level counts here however deep it is, and needn't dope the crystal. The one level that can be compared is (+1/0): r²SCAN+rVV10, HSE06 and DD-RSH-CAM make it shallow by the same hydrogen-like model, and differ by under 1% of the gap. These results aren't independent: the hybrids start from r²SCAN+rVV10's structures and spins, or from each other's, and try no other charge, and r²SCAN+rVV10 takes HSE06's band edges.", "formation_energy_from_the_elements_in_mid_gap": {"about": "The guest comes from its element at 0 K, and any atom that it replaces returns to its own, so no compound limits their chemical potentials. The Fermi level is in the middle of HSE06's gap, and each method has its own lowest charge there. The elements have r²SCAN's structures and magnetic orders in each method, but for weak moments and moves worth under 0.05 eV, and any change that r²SCAN found in a larger supercell is added in each. Unless it's noted otherwise, the r²SCAN and rev-vdW-DF2 values are VASP's, shifted by our DFT code's difference from it on single points in r²SCAN. The HSE06 value comes from the same code and supercells as its levels, with no dispersion forces. The rev-vdW-DF2 value comes from single points in VASP on r²SCAN's structures and spins, at each charge within 0.5 eV of the lowest in r²SCAN. HSE06's and rev-vdW-DF2's formation energies haven't been checked against measurements.", "r²SCAN+rVV10": {"program": "VASP, shifted towards our DFT code", "charge": 1, "energy_eV": 1.1}, "HSE06": {"program": "our DFT code", "charge": 1, "energy_eV": 1.45, "by_charge_with_fermi_level_at_valence_band_top_eV": {"+1": 0.73}}, "rev-vdW-DF2": {"program": "VASP, shifted towards our DFT code", "charge": 1, "energy_eV": 1.15}, "agreement": {"on_the_sign": "they agree", "spread_eV": 0.35, "spread_as_percent_of_the_mean_size": 28}}, "explaining_quantities": {"about": "These are for the first supercell, and the charges that came out stable, except those whose energy is only an estimate. Each functional relaxes from the last one's structure, and stops once it's predicted to gain under 8 meV more (16 in r²SCAN, after its first step), so distances may be a few hundredths of an Å off its own minimum, or still the last one's. One k-point can split bonds that should be equal, by as much as 6% for a soft centre in a narrow gap, and so a splitting of that size doesn't show a real distortion. A guest's move off its site may be false too. Orbitals are Kohn–Sham ones at the supercell's one k-point, which misses the band edges, and count from that functional's own valence-band top with no correction for the cell's charge, so they aren't transition levels. The nearest atoms needn't all be bonded.", "host_band_edges_on_r²SCAN+rVV10's_structure_with_the_mean_potentials_aligned": {"r²SCAN+rVV10": {"valence_band_top_eV": 0.0, "conduction_band_bottom_eV": 1.13}, "HSE06": {"valence_band_top_eV": -0.26, "conduction_band_bottom_eV": 1.17}}, "host_static_permittivity_in_r²SCAN_principal_values": [11.3, 11.3, 11.3], "r²SCAN+rVV10": {"moments_and_shares": "within VASP's atomic spheres", "by_charge": {"+1": {"no_atom_moved_in_this_functional": true, "nearest_atoms_Å": {"Al": [2.91, 2.91, 2.91, 2.91], "Sb": [3.09, 3.09, 3.1, 3.1, 3.1, 3.1]}, "largest_move_of_a_host_atom_Å": 0.2, "the_cell's_moment_μB": 0, "highest_filled_orbital": {"eV": -0.58, "percent_on_the_guest": 1}, "lowest_empty_orbital": {"eV": 1.52, "percent_on_the_guest": 5}}}}, "HSE06": {"moments_and_shares": "Hirshfeld's and Voronoi's, in our DFT code", "by_charge": {"+1": {"no_atom_moved_in_this_functional": true, "nearest_atoms_Å": {"Al": [2.91, 2.91, 2.91, 2.91], "Sb": [3.09, 3.1, 3.1, 3.1, 3.1, 3.1]}, "largest_move_of_a_host_atom_Å": 0.2, "the_cell's_moment_μB": 0, "highest_filled_orbital": {"eV": -0.61, "percent_on_the_guest": 1}, "lowest_empty_orbital": {"eV": 1.86, "percent_on_the_guest": 2}}}}, "DD-RSH-CAM": {"moments_and_shares": "Hirshfeld's and Voronoi's, in our DFT code", "by_charge": {"+1": {"no_atom_moved_in_this_functional": true, "nearest_atoms_Å": {"Al": [2.91, 2.91, 2.91, 2.91], "Sb": [3.09, 3.1, 3.1, 3.1, 3.1, 3.1]}, "largest_move_of_a_host_atom_Å": 0.2, "the_cell's_moment_μB": 0, "highest_filled_orbital": {"eV": -0.61, "percent_on_the_guest": 1}, "lowest_empty_orbital": {"eV": 1.9, "percent_on_the_guest": 2}}}}}, "structure": {"host": {"relaxed_in": "r²SCAN+rVV10", "relaxed_by": "our DFT code", "cell": {"a": 6.035}, "sites": [["Al", "4e", 0.2401, 0.2401, 0.2401], ["Sb", "3c", 0, 0.5, 0.5], ["As", "1a", 0, 0, 0]], "starting_structure": "an ordered model of a disordered alloy, made by putting other elements into a structure from the Materials Project or the Crystallography Open Database and relaxing it with the learned potential PET-OMat"}, "defect_in_r²SCAN+rVV10": {"supercell_vectors_Å": [[-6.035, -6.035, 6.035], [-6.035, 6.035, 6.035], [-6.035, 0.0, -12.07]], "the_16_nearest_atoms_from_the_guest_by_charge_Å": {"+1": [["Al", -1.69, -1.67, -1.68], ["Al", -1.67, 1.69, 1.68], ["Al", 1.68, 1.69, -1.68], ["Al", 1.69, -1.67, 1.69], ["Sb", 0.0, -3.09, 0.0], ["Sb", -0.02, 0.02, -3.09], ["Sb", -3.1, 0.02, -0.01], ["Sb", 3.1, 0.02, 0.02], ["Sb", 0.02, 0.02, 3.1], ["Sb", 0.0, 3.1, 0.0], ["Al", 1.56, -1.56, -4.49], ["Al", -1.56, -1.56, 4.49], ["Al", -4.5, -1.56, 1.55], ["Al", 4.51, -1.56, -1.55], ["Al", -1.59, 4.49, -1.59], ["Al", -1.56, -4.5, 1.58]]}}}, "notes": {"on all the methods": ["Charges from +1 to −1 were calculated, in a supercell of 48 atoms whose images lie 10.5 Å apart. There, at one mean-value k-point, away from Γ, VASP relaxed 40 defect structures with PBEsol, and then, with r²SCAN+rVV10, the best at each charge that the defect held. A relaxation stops, often at its first step in the second functional, once it is predicted to gain under 4 meV more in the first or 8 meV in the second (16 after its first step), and that gain is counted. One that runs out of steps may have up to 50 meV left. The size correction (after Kumagai and Oba) uses a static permittivity of 11.3. Of the structures in PBEsol, 24 began from random places, at a charge of +1. An earlier best structure at each such charge was also relaxed further in PBEsol, towards a tolerance of 0.2 meV. Where PBEsol left other forms near the best there, the lowest few were relaxed in r²SCAN+rVV10 too. Last, two in PBEsol began from the best structure of a nearby charge. That stage found no clearly lower state that is counted.", "At a charge of +1, it has 4 Al at 2.91 Å and 6 Sb at 3.10 Å.", "Only its likeliest places and some random ones were calculated, so a lower one may have been missed.", "A guest that takes a host atom's site, and leaves that atom between the others, can count as this defect too, but the search often misses such forms. The values aren't compared with those of the two as separate defects, which may cost less.", "Only the nearest neighbours are listed, so longer bonds may be left out.", "Every value leaves out spin–orbit coupling, which in r²SCAN+rVV10 narrows the host's gap by 0.18 eV (16%).", "The host was relaxed with its symmetry kept. On a coarser k-mesh that both codes took, VASP's gap with the supercell's PAW files differs from our DFT code's in HSE06 by +0.018 eV (+1.3%), and in DD-RSH-CAM by +0.088 eV (+6.0%). The conduction-band bottom is set by our DFT code's gap, so depths below it from VASP's cells would change by as much against VASP's own.", "DD-RSH-CAM's share of exact exchange comes from the electronic permittivity in r²SCAN, and wasn't made self-consistent. Fitted to the screening in the random-phase approximation on r²SCAN's bands, its inverse range is 1.16 Å⁻¹.", "The search can still miss a lower structure. In 91 settled defects of a random sample, twelve further random starting structures at each charge that they held lowered the least energy at some Fermi level by over 0.1 eV in 11, in r²SCAN's first supercell. The median of those falls was 0.4 eV (17% of the gap), and the largest 1.9 eV. Counting unstable charges too, 27 of 424 states fell by over 0.1 eV. This record's search had one more round than was tested there, and how often that still misses a structure wasn't measured.", "To scale any error here, 0.1 eV is 7% of this crystal's gap in HSE06. The tests and other runs of ours that the methods' notes cite mostly used earlier builds of the programs."], "on r²SCAN+rVV10": ["Aligned by the mean electrostatic potential, HSE06's valence-band top lies 0.26 eV below r²SCAN+rVV10's, and its conduction-band bottom 0.04 eV above r²SCAN+rVV10's, whose gap is 1.13 eV with the supercell's settings. Unless it is said below, a deep level stays put while those edges move, so its depth changes by that edge's shift.", "With r²SCAN+rVV10, VASP also relaxed the states that are stable or nearly so in a larger supercell, of 96 atoms whose images lie 14.8 Å apart, and corrected them likewise. That changed their energies by −0.01 eV at +1. In that cell they and the perfect crystal were last relaxed with four k-points in place of one, which by itself changed their energies by up to 0.01 eV. The results include those changes, while the structures are the first cell's. Any other charge takes the change of the nearest one that was repeated. Counting from the valence-band top, the first cell alone gave (+1/0) shallow, about 0.021 eV from the conduction-band bottom by a hydrogen-like model.", "The level (+1/0) is shallow: no deeper state of its electron was found by a search that began in PBEsol, and a hydrogen-like model with a calculated band mass of 0.2 free-electron masses binds it by roughly 0.021 eV.", "These energies put the crystal 26 meV per atom above its competing phases of other formulas, which is within the functional's error, so it is taken as level with them, which narrows the chemical potentials' range or fixes them. From its element at 0 K, whatever else that would form, it costs 0.99 eV less.", "With the Fermi level at the valence-band top, the formation energy is 5.76 eV at a charge of −1. By these runs that charge is never stable, and in a larger cell the defect may not keep it.", "The chemical potentials rest on energies at 0 K in r²SCAN+rVV10, by our DFT code, of the elements, the host and any competing phases, each relaxed within its symmetry and searched for lower magnetic states in small cells. Those phases were picked from lists of known and predicted crystals by earlier calculations and learned potentials' estimates, so one may have been missed. Unmeasured cells that seem to be only the host with a little of the guest weren't counted."], "on HSE06": ["Our DFT code then relaxed the perfect cell and four of the defect's structures in HSE06, on the same lattice but without dispersion forces. The perfect cell's atoms moved by up to 0.01 Å, which gained 0.00 eV, and the defect's structures were given the same moves beforehand. The valence-band top and the gap of 1.42 eV are HSE06's by our DFT code for the crystal's own cell, whose atoms were relaxed likewise, but on a k-mesh and with its symmetry kept. That hardly changed the gap.", "At each structure's end our DFT code searched for a lower electronic state, with the net spin free. The atoms were held in that search, so it can miss a state that is lower only once they have moved. For the states that count it found none more than 0.03 eV lower.", "With r²SCAN+rVV10, VASP also relaxed the states that are stable or nearly so in a larger supercell, of 96 atoms whose images lie 14.8 Å apart, and corrected them likewise. That changed their energies by −0.01 eV at +1. In that cell they and the perfect crystal were last relaxed with four k-points in place of one, which by itself changed their energies by up to 0.01 eV. HSE06 wasn't run in that cell, and its energies at those charges are given the same changes. Any other charge takes the change of the nearest one that was repeated.", "As the Fermi level rises through the gap, the defect's charge goes from +1 to 0. (+1/0) is shallow: no deeper state of its electron was found, and a hydrogen-like model with a calculated band mass of 0.2 free-electron masses binds it by roughly 0.021 eV. No negative state was found to be stable in the gap.", "Counting from the valence-band top, the study from r²SCAN+rVV10's energies, in the same gap, has (+1/0) shallow, about 0.021 eV from the conduction-band bottom by a hydrogen-like model.", "In HSE06 some of the charge is in a band at a charge of 0 and −1, so those are left out.", "The defect's own relaxation in HSE06 gained 0.00 eV at +1.", "These further numbers aren't settled. A state at a charge of 0 isn't counted, since some of the charge is in a band. If it is counted, then by HSE06's own states, at +1, 0 and −1, (+1/0) lies 0.21 eV inside the conduction band. The energy of so spread an electron depends on the cell. At its one k-point, the perfect crystal's lowest empty level lies 0.55 eV above the conduction-band bottom, and the electron gains up to 0.10 eV by exchange with itself.", "A shallow level's depth isn't the hybrid's own, since the model takes the mass and permittivity that the study in r²SCAN used."], "on DD-RSH-CAM": ["Our DFT code then relaxed the perfect cell and four of the defect's structures in DD-RSH-CAM, on the same lattice but without dispersion forces. The perfect cell's atoms hardly moved. The valence-band top and the gap of 1.47 eV are DD-RSH-CAM's by our DFT code for the crystal's own cell, whose atoms were relaxed likewise, but on a k-mesh and with its symmetry kept. That hardly changed the gap. DD-RSH-CAM's share of exact exchange falls from 100% at short range to 10% at long range, which is the inverse of the crystal's electronic permittivity, and is half way between at 0.4 Å.", "At each structure's end our DFT code searched for a lower electronic state, with the net spin free. The atoms were held in that search, so it can miss a state that is lower only once they have moved. For the states that count it found none more than 0.03 eV lower.", "With r²SCAN+rVV10, VASP also relaxed the states that are stable or nearly so in a larger supercell, of 96 atoms whose images lie 14.8 Å apart, and corrected them likewise. That changed their energies by −0.01 eV at +1. In that cell they and the perfect crystal were last relaxed with four k-points in place of one, which by itself changed their energies by up to 0.01 eV. DD-RSH-CAM wasn't run in that cell, and its energies at those charges are given the same changes. Any other charge takes the change of the nearest one that was repeated.", "As the Fermi level rises through the gap, the defect's charge goes from +1 to 0. (+1/0) is shallow: no deeper state of its electron was found, and a hydrogen-like model with a calculated band mass of 0.2 free-electron masses binds it by roughly 0.021 eV. No negative state was found to be stable in the gap.", "Counting from the valence-band top, the study from r²SCAN+rVV10's energies, in HSE06's gap of 1.4 eV, has (+1/0) shallow, about 0.021 eV from the conduction-band bottom by a hydrogen-like model.", "In DD-RSH-CAM some of the charge is in a band at a charge of 0 and −1, so those are left out.", "The defect's own relaxation in DD-RSH-CAM gained 0.00 eV at +1.", "These further numbers aren't settled. A state at a charge of 0 isn't counted, since some of the charge is in a band. If it is counted, then by DD-RSH-CAM's own states, at +1, 0 and −1, (+1/0) lies 0.13 eV inside the conduction band. The energy of so spread an electron depends on the cell. At its one k-point, the perfect crystal's lowest empty level lies 0.55 eV above the conduction-band bottom, and the electron gains up to 0.17 eV by exchange with itself.", "A shallow level's depth isn't the hybrid's own, since the model takes the mass and permittivity that the study in r²SCAN used."]}, "run_times": ["HSE06 single point, with a search for lower states, in our DFT code (48 atoms): 87 s on 8 vCPUs (AMD EPYC).", "HSE06 relaxation, with a search for lower states, in our DFT code (48 atoms): 15 s on one H200.", "HSE06 band edges of the host in our DFT code (8 atoms): 7 s on 16 vCPUs (AMD EPYC).", "HSE06 relaxation of the host's own cell in our DFT code (8 atoms): 12 s on 8 vCPUs (Intel Xeon).", "HSE06 band edges of the host in our DFT code (8 atoms): 7 s on 8 vCPUs (AMD EPYC).", "HSE06 relaxation, with a search for lower states, in our DFT code, 4 runs (49 atoms): 159 to 241 s each on 8 vCPUs (AMD EPYC, Intel Xeon).", "DD-RSH-CAM single point, with a search for lower states, in our DFT code (48 atoms): 124 s on 8 vCPUs (AMD EPYC).", "DD-RSH-CAM relaxation, with a search for lower states, in our DFT code, 5 runs (48 to 49 atoms): 78 to 279 s each on 8 vCPUs (AMD EPYC, Intel Xeon).", "DD-RSH-CAM band edges of the host in our DFT code (8 atoms): 8 s on 16 vCPUs (AMD EPYC).", "DD-RSH-CAM relaxation of the host's own cell in our DFT code (8 atoms): 22 s on 8 vCPUs (Intel Xeon).", "DD-RSH-CAM band edges of the host in our DFT code (8 atoms): 44 s on 8 vCPUs (Intel Xeon).", "HSE06 single point of a reference in our DFT code (1 atoms): 9 s on 8 vCPUs (AMD EPYC).", "r²SCAN+rVV10 single point, with a search for lower states, in our DFT code, 2 runs (48 to 49 atoms): 31 to 94 s each on 8 vCPUs (AMD EPYC, Intel Xeon).", "r²SCAN+rVV10 single point of a reference in our DFT code (1 atoms): 4 s on 8 vCPUs (AMD EPYC)."]}